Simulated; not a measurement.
{"formula": "NaBa2OsO6", "space_group": "Fm-3m", "property": "Bader charges", "method": {"name": "r²SCAN, with Bader's analysis of the density", "program": "our DFT code", "known_error": "In our tests on over 100 crystals, our DFT code's and VASP's mean charges of an element differed by 0.01 e in the median, and by about 0.3 e at most, in perchlorates, where our DFT code's match a calculation with all the electrons."}, "notes": ["A Bader charge is not an oxidation state: in a salt it's usually smaller, and in an alloy it also counts how the atoms share the space.", "Our own script averages the atoms' charges, and gives any maximum of the density on a bond between two like atoms of a non-metal or metalloid to those atoms.", "Electrons between the atoms, as in an electride, count as an atom's unless the density has a maximum there.", "The values leave out spin–orbit coupling.", "The remaining notes are on the crystal's structure and ground state.", "Without a U, r²SCAN can turn an insulating oxide or halide with moments into a metal.", "The magnetic orders were compared without spin–orbit coupling, which is strong on Os, and can change which is lowest.", "r²SCAN can give a metal moments that are too large, or that the real one lacks, and can choose the wrong order."], "caution": "The crystal's structure or ground state is in some doubt; see the notes after the results.", "structure": {"cell": {"a": 8.278}, "sites": [["Na", "4a", 0, 0, 0], ["Ba", "8c", 0.25, 0.25, 0.25], ["Os", "4b", 0.5, 0.5, 0.5], ["O", "24e", 0.2728, 0, 0]], "relaxed_in": "r²SCAN", "starting_structure": "a measured one from the Crystallography Open Database"}, "values": {"mean_charges_e": {"Na": 0.87, "Ba": 1.62, "Os": 2.74, "O": -1.14}, "mean_basin_volumes_Å3": {"Na": 7.0, "Ba": 22.7, "Os": 9.1, "O": 13.4}}, "ground_state": {"method": "r²SCAN", "program": "our DFT code", "energy_above_hull_meV_per_atom": 0, "magnetic_order": "ferromagnetic"}, "notes_on_the_results": {"notes": ["The remaining notes are on the crystal's structure and ground state.", "The Os ions lie on a symmetry axis and, by a rough count from the net moment, may have their d level partly filled. Uniform strains that split it led to no clearly lower state, but no run started from a Jahn–Teller distortion that alternates from ion to ion. So r²SCAN could have missed a gap that needs such a distortion, or an order of the orbitals or charges."]}, "run_times": {"this_property": ["Our DFT code, r²SCAN single point with Bader charges (10 atoms, 1,024 k-points, spin-polarised): 41 s on 4 vCPUs (AMD EPYC)."]}}